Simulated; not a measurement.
{"formula": "LaIn3", "space_group": "Pm-3m", "property": "relaxed structure and ground state", "method": {"name": "r²SCAN+rVV10", "program": "dft", "in_general": "The crystal is relaxed with density functional theory in a plane-wave PAW code, using r²SCAN+rVV10, with spin. That is r²SCAN, a meta-GGA functional, with the nonlocal rVV10 term for dispersion forces. DFT starts from a learned potential's guess (PET-MAD or PET-OMat) where that lies near the starting structure, and from the starting structure too where the guess goes far. A few collinear magnetic orders are tried wherever a moment survives, and the relaxation keeps the starting symmetry unless such an order lowers it. All this is at 0 K, for perfectly ordered crystals, without zero-point energy, spin–orbit coupling or a Hubbard U."}, "structure": {"cell": {"a": 4.737}, "sites": [["La", "1a", 0, 0, 0], ["In", "3c", 0, 0.5, 0.5]], "relaxed_in": "r²SCAN+rVV10", "starting_structure": "a calculated one from the Materials Project", "before_relaxation": {"space_group": "Pm-3m", "cell": {"a": 4.774}, "sites": [["La", "1a", 0, 0, 0], ["In", "3c", 0, 0.5, 0.5]]}}, "values": {"volume_Å3_per_atom": 26.57, "density_g_per_cm3": 7.55, "formation_energy_eV_per_atom": -0.599, "cohesive_energy_eV_per_atom": 3.64, "band_gap_eV": 0.0, "magnetic_order": "none"}, "notes_on_the_results": {"notes": ["Relaxed LaIn₃: space group Pm-3m, 4 atoms in the primitive cell, 26.57 Å³ per atom, 7.55 g/cm³", "Neighbours: La has 12 In at 3.35 Å [cuboctahedron]. In has 4 La at 3.35 Å and 8 In at 3.35 Å [cuboctahedron].", "Formation energy: −0.599 eV per atom, from double hcp La (space group P6_3/mmc) and fcc In (space group Fm-3m).", "Magnetism: no moments. No lower state came from starting with parallel or opposed spins.", "Band gap (r²SCAN+rVV10): none, so it is a metal. The density of states at the Fermi level, averaged over about 0.1 eV, is 0.57 per eV per atom."]}, "run_times": {"this_calculation": ["r²SCAN+rVV10 single point, 8 runs: from 4 s (4 atoms, 500 k-points, spin-polarised, light settings) to 9 s (8 atoms, 250 k-points, spin-polarised, light settings) on 4 vCPUs (Intel Xeon), summing to 48 s.", "r²SCAN+rVV10 relaxation (4 atoms, 500 k-points, 4 steps): 8 s on 4 vCPUs (Intel Xeon).", "r²SCAN+rVV10 relaxation (4 atoms, 2,048 k-points, 4 steps): 5 s on 16 vCPUs (Intel Xeon).", "r²SCAN+rVV10 single point with band energies (4 atoms, 500 k-points, bands at 85 k-points): 5 s on 4 vCPUs (Intel Xeon).", "Together these used 5.4 vCPU-minutes."]}}